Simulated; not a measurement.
{"formula": "K2PtCl6", "space_group": "Fm-3m", "property": "point defect", "of": {"defect": "Cl vacancy"}, "method": {"name": "HSE06 supercell at one k-point, with the atoms held where r²SCAN+rVV10 left them after a search in PBEsol, and corrected for its size", "program": "VASP 6.6.1, with our DFT code for the band gap and the permittivities, and pydefect 0.10.1 for the correction", "known_error": "Seven anion vacancies' levels were 0.5 eV from measured ones on average."}, "notes": ["Charges from +1 to −1 were calculated, in a supercell of 54 atoms whose images lie 11.8 Å apart. There, at one mean-value k-point, away from Γ, VASP relaxed five defect structures with PBEsol, and then, with r²SCAN+rVV10, the best at each charge that the defect held. A relaxation stops, often at its first step in the second functional, once it is predicted to gain under 4 meV more in the first or 8 meV in the second, and that gain is counted. One that runs out of steps may have up to 50 meV left. The size correction (after Kumagai and Oba) uses a static permittivity of 6.7.", "The remaining notes are on the crystal's structure and ground state.", "In our tests on compounds of Rh, Ir, Pd, Pt or Au with oxygen or a halogen, the gap in r²SCAN+rVV10 was typically 30 to 50% narrower than HSE06's, which may itself be too wide.", "With spin–orbit coupling a gap in r²SCAN+rVV10 is usually too narrow, so it needn't be nearer the real one than the gap without."], "caution": "Some of these results are doubtful; see the notes after them.", "structure": {"cell": {"a": 9.661}, "sites": [["K", "8c", 0.25, 0.25, 0.25], ["Pt", "4a", 0, 0, 0], ["Cl", "24e", 0.2407, 0, 0]], "relaxed_in": "r²SCAN+rVV10", "starting_structure": "a measured one from the Crystallography Open Database"}, "values": {"host_band_gap_eV": 3.07, "stable_charges": [1, 0, -1], "transition_levels": [{"charges": "+1/0", "above_valence_band_eV": 1.09, "below_conduction_band_eV": 1.98}, {"charges": "0/-1", "above_valence_band_eV": 2.88, "below_conduction_band_eV": 0.19}]}, "ground_state": {"method": "r²SCAN+rVV10", "program": "our DFT code", "energy_above_hull_meV_per_atom": 0, "magnetic_order": "none"}, "notes_on_the_results": {"notes": ["VASP then ran HSE06 on three of the defect's structures and on the perfect cell, with the atoms held. Those are the states that were stable in r²SCAN or might become so, and the hybrid hasn't tested any other charge. The valence-band top is the perfect cell's highest level, moved by r²SCAN's step from its k-point to the true top, and the gap of 3.1 eV is HSE06's by our DFT code. These values leave out spin–orbit coupling, which narrows the ground state's gap by 0.13 eV.", "As the Fermi level rises through the gap, the defect's charge goes from +1 to 0, then −1. (+1/0) lies 1.09 eV above the valence-band top and 1.98 eV below the conduction-band bottom. (0/−1) lies 2.88 eV above the valence-band top and 0.19 eV below the conduction-band bottom.", "Counting from the valence-band top, the study from r²SCAN+rVV10's energies, in the same gap, has (+1/0) at 1.16 eV; (0/−1) at 2.84 eV.", "At a charge of +1, its nearest Pt (at first 2.33 Å away) moves by under 0.05 Å on average. At a charge of 0, with one unpaired electron and 92% of the atoms' spin on one Pt and one Cl, its nearest Pt (at first 2.33 Å away) moves about 0.1 Å inwards. At a charge of −1, its nearest Pt (at first 2.33 Å away) moves about 0.35 Å inwards.", "In the study in r²SCAN, the last electron at a charge of −1 is bound hardly more deeply, if at all, than one that traps itself in the perfect crystal, which gains 0.26 eV with its self-interaction avoided. So it may belong or pass to the host, and that charge may not be stable. In such a compound of Pt, HSE06's gap may be too wide as well as too narrow, and the levels' depths err with it.", "The remaining notes are on the crystal's structure and ground state.", "An estimate puts this formula's other structure higher. It rests on a stored DFT result in our DFT code's r²SCAN, shifted by a fit to the scale of our DFT code's r²SCAN+rVV10. Only the shift depends on a structure that a learned potential relaxed."]}, "run_times": {"this_property": ["Our DFT code, r²SCAN single point, 2 runs (9 atoms): 4 s (4×4×4 k-mesh) and 6 s (6×6×6 k-mesh) on 4 vCPUs (AMD EPYC).", "Our DFT code, r²SCAN single point with band energies, 2 runs (9 atoms, 4×4×4 k-mesh): 5 s (bands at 20 k-points) and 6 s (bands at 3 k-points) on 4 vCPUs (AMD EPYC).", "Our DFT code, HSE06 single point (9 atoms, 4×4×4 k-mesh): 14 s on 16 vCPUs (Intel Xeon).", "Our DFT code, r²SCAN single point with band energies (9 atoms, 5×5×5 k-mesh, bands at 4 k-points): 5 s on 4 vCPUs (Intel Xeon).", "Our DFT code, r²SCAN DFPT Γ-point phonons, permittivity and Born charges with their ground state (9 atoms, 4×4×4 k-mesh, further k-points of its own for the field's response): 19 s on 16 vCPUs (Intel Xeon).", "pydefect, finite-size charge corrections, 6 runs: 1 to 2 s each on 4 vCPUs, summing to 10 s.", "Its runs, timed or not, include those on the perfect crystal, and the semilocal search for the defect's structures."]}}